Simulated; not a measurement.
{"formula": "AuTeI", "space_group": "P2_1/c", "property": "one free layer's structure and bands, and the energy to peel it off the crystal", "method": {"name": "r²SCAN+rVV10, with HSE06 for the gap that is marked so", "program": "dft", "known_error": "In our tests its exfoliation energies lay within the wide scatter of measurements for three crystals and 35% under the one measurement for a fourth, the gaps of 11 monolayers were on average a fifth narrower than tunnelling spectra give on a substrate (which itself narrows them), and the ionisation energies of three dichalcogenides were within 0.15 eV of the usual values on a substrate, so that with the narrow gaps their affinities came out 0.4 to 0.6 eV too large, while wide-gap BN's ionisation energy was 1.5 eV too small. Those tests were all without HSE06."}, "notes": ["X lies along the layer's a, and Y along its b.", "The layer's other figures leave out spin–orbit coupling.", "The shortest contact between the crystal's layers is I–I.", "The layer was relaxed with about 14 Å of vacuum between its images, keeping its symmetry, and wasn't tested for distortions or unstable vibrations. Its cell is converged to about 0.3% by its stress, with any steps made between relaxations in fixed cells.", "The space group and the ground state are the bulk crystal's, as are the sizes of the errors in the later notes, though their warnings about the method hold for the layer too.", "The remaining notes are on the crystal's structure and ground state.", "With spin–orbit coupling a gap in r²SCAN+rVV10 is usually too narrow, so it needn't be nearer the real one than the gap without."], "caution": "Some of these results are doubtful; see the notes after them.", "structure": {"free_layer": {"layer_group_in_its_standard_setting": "p2_1/b11", "cell": {"a": 7.182, "b": 7.702, "gamma": 90.0}, "columns": ["element", "x", "y", "height_Å"], "atoms": [["Au", 0.2517, 0.3658, -0.283], ["Au", 0.7518, 0.1342, -0.283], ["Au", 0.2483, 0.8658, 0.283], ["Au", 0.7483, 0.6342, 0.283], ["Te", 0.4441, 0.637, -1.198], ["Te", 0.9441, 0.863, -1.198], ["Te", 0.0559, 0.137, 1.198], ["Te", 0.5559, 0.363, 1.198], ["I", 0.0151, 0.418, -2.338], ["I", 0.5151, 0.082, -2.338], ["I", 0.4849, 0.918, 2.338], ["I", 0.9849, 0.582, 2.338]], "relaxed_in": "r²SCAN+rVV10"}, "bulk_crystal": {"cell": {"a": 7.282, "b": 7.672, "c": 7.309, "beta": 105.5}, "sites": [["Au", "4e", 0.0312, 0.1372, 0.2663], ["Te", "4e", 0.1764, 0.634, 0.9862], ["I", "4e", 0.3214, 0.0899, 0.1063]], "relaxed_in": "r²SCAN+rVV10", "starting_structure": "a measured one from the Crystallography Open Database"}}, "values": {"exfoliation_energy_meV_per_Å2": 16.5, "exfoliation_energy_meV_per_atom": 77, "layer_band_gap_eV": 1.29, "layer_gap_is_direct": false, "layer_least_direct_gap_eV": 1.45, "layer_valence_top_at": "Γ", "layer_conduction_bottom_at": "a point 0.8 of the way from Γ to Y", "layer_band_gap_hse06_eV": 1.67, "layer_band_gap_with_spin_orbit_eV": 1.14, "layer_ionisation_energy_eV": 6.12, "layer_electron_affinity_eV": 4.83, "layer_magnetic_order": "none", "layer_thickness_between_outermost_nuclei_Å": 4.68, "layer_strain_when_freed_percent": {"least": -1.7, "greatest": 0.4}, "layer_spacing_in_the_crystal_Å": 7.02, "shortest_contact_between_layers_Å": 3.64}, "ground_state": {"method": "r²SCAN+rVV10", "program": "dft", "energy_above_hull_meV_per_atom": 0, "magnetic_order": "none"}, "notes_on_the_results": {"notes": ["Where the edges lie is less sure than the gap, since other valleys may come close.", "In HSE06, by the DFT code, at the same positions and without spin–orbit coupling, the layer's gap is 1.67 eV, indirect by 0.18 eV. The crystal's gap in HSE06 is 1.39 eV.", "In the DFT code's r²SCAN+rVV10, the layer's gap is 1.14 eV with spin–orbit coupling and 1.29 eV without.", "The remaining notes are on the crystal's structure and ground state.", "In our tests on compounds of Rh, Ir, Pd, Pt or Au with oxygen or a halogen, so narrow a gap in r²SCAN+rVV10 was typically 45 to 65% narrower than HSE06's, which may itself be too wide."]}, "run_times": {"this_property": ["r²SCAN+rVV10 single point, 14 runs (12 atoms): from 16 s to 23 s (both of those: 48 k-points) on 4 vCPUs (AMD EPYC), summing to 4.6 min.", "r²SCAN+rVV10 single point (12 atoms, 48 k-points): 8 s on 16 vCPUs (AMD EPYC).", "r²SCAN+rVV10 relaxation in a fixed cell, 5 runs (12 atoms, 12 k-points, cell with vacuum): from 9 s (5 steps) to 14 s (4 steps) on 16 vCPUs (AMD EPYC), summing to 62 s.", "r²SCAN+rVV10 single point with band energies, 5 runs (12 atoms, 12 k-points, cell with vacuum): from 13 s (bands at 17 k-points) to 20 s (bands at 40 k-points) on 16 vCPUs (AMD EPYC), summing to 86 s.", "HSE06 single point with band energies, 2 runs (12 atoms, bands at 7 k-points): 27 s (40 k-points) and 35 s (9 k-points, cell with vacuum) on 32 vCPUs (AMD EPYC).", "r²SCAN+rVV10+SOC single point with band energies, 2 runs (12 atoms, 9 k-points, cell with vacuum): 25 s (with a search for the band edges over many further k-points) and 32 s (bands at 14 k-points) on 16 vCPUs (AMD EPYC).", "Together these used 1.8 vCPU-hours."]}}